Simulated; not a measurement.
{"material": "amorphous Si₅₅Y₄₀B₅ oxide", "nominal_atomic_percent": {"B": 1.8, "O": 63.96, "Si": 19.82, "Y": 14.41}, "how_its_cells_were_made": "The learned potential PET-MAD-S 1.6 cooled 6 melts of about 98 atoms (starting temperature 3800 to 4500 K) at 110 to 120 K/ps, with its pressure corrected to DFT's, to 45% of their starting temperature, and then to 300 K in a few ps. VASP, in r²SCAN+rVV10 without spin, then relaxed each glass's atoms and volume at 0 K. Springs kept the hot anions from pairing. So fast a quench leaves more disorder than a real glass has, and the composition may really crystallise or unmix.", "cell": "Number 6 of 6. One cell's values scatter about the glass's.", "atoms_in_the_cell": {"B": 2, "O": 62, "Si": 19, "Y": 14}, "structure": {"method": "A learned potential's quench, last relaxed in r²SCAN+rVV10 by our DFT code.", "cubic_cell_side_angstrom": 11.081, "positions_angstrom": {"B": [[3.56, 6.64, 2.9], [10.18, 3.29, 6.31]], "O": [[1.45, 8.55, 9.2], [10.18, 9.53, 1.88], [2.33, 2.28, 0.22], [9.31, 1.16, 1.68], [7.97, 9.67, 8.39], [2.84, 3.6, 2.54], [5.83, 0.07, 4.3], [8.82, 1.16, 8.48], [6.71, 0.75, 0.53], [3.51, 2.49, 7.35], [1.89, 6.01, 8.51], [7.25, 5.65, 4.5], [5.13, 2.91, 5.3], [5.68, 7.5, 6.26], [2.65, 1.9, 4.85], [9.34, 4.22, 0.35], [10.79, 4.02, 2.52], [7.54, 5.47, 1.8], [6.78, 8.57, 11.04], [10.84, 2.05, 10.78], [0.72, 5.92, 5.61], [7.56, 8.91, 2.94], [7.07, 0.9, 6.51], [2.23, 10.46, 4.76], [9.74, 7.73, 5.97], [10.8, 10.55, 5.48], [4.34, 6.5, 1.76], [7.45, 9.53, 5.5], [9.25, 10.82, 10.51], [4.96, 5.41, 7.61], [6.47, 7.37, 8.62], [1.33, 11.04, 9.94], [1.97, 9.83, 1.42], [0.77, 1.05, 3.09], [0.01, 3.27, 5.27], [10.49, 10.01, 8.36], [7.74, 3.19, 3.25], [1.55, 2.96, 9.01], [4.11, 11.0, 0.28], [1.75, 10.65, 7.43], [6.98, 3.74, 10.82], [4.75, 2.31, 1.21], [0.83, 4.44, 0.1], [7.16, 3.12, 7.97], [5.52, 4.35, 3.15], [5.38, 6.2, 10.49], [8.45, 0.42, 4.22], [4.24, 6.92, 4.05], [3.36, 0.57, 2.72], [4.92, 1.76, 9.75], [2.21, 6.44, 2.83], [3.86, 7.79, 8.37], [9.04, 2.49, 6.09], [4.48, 9.3, 2.32], [2.87, 7.01, 10.73], [10.61, 6.4, 1.22], [3.76, 4.45, 0.08], [0.09, 7.93, 3.93], [10.36, 3.93, 7.46], [7.93, 6.22, 10.39], [2.98, 4.32, 5.57], [1.22, 8.45, 6.23]], "Si": [[5.13, 7.02, 7.71], [3.6, 2.81, 5.79], [8.01, 1.98, 7.27], [2.48, 7.31, 9.14], [7.88, 4.95, 0.32], [0.96, 10.02, 8.77], [1.15, 10.06, 5.93], [9.1, 10.64, 8.91], [2.16, 0.73, 3.84], [3.48, 10.34, 1.69], [5.21, 1.12, 0.13], [3.36, 3.22, 1.12], [7.11, 4.72, 3.19], [6.66, 7.24, 10.25], [1.01, 2.99, 10.52], [4.02, 6.07, 0.28], [7.2, 0.02, 5.16], [0.19, 7.42, 5.48], [10.68, 4.83, 1.12]], "Y": [[9.74, 2.12, 3.63], [5.18, 5.32, 5.21], [8.64, 1.99, 10.92], [1.35, 4.45, 7.27], [2.88, 1.21, 8.97], [7.99, 9.94, 1.14], [7.91, 8.1, 7.0], [5.68, 2.14, 3.33], [5.56, 3.83, 9.1], [9.45, 9.37, 4.09], [5.71, 8.75, 3.96], [0.16, 0.21, 1.0], [0.77, 7.97, 1.91], [1.38, 4.57, 3.89]]}}, "density": {"method": "The volume that VASP's r²SCAN+rVV10 gave after the learned potential's quench.", "known_error": "It was 4% from the measured density (root mean square) in 45 oxide glasses and dense films.", "g_per_cm3": 3.41}, "thermal_conductivity": {"method": "Calculated by the harmonic theory of Allen and Feldman, in r²SCAN+rVV10 without spin, by our plane-wave PAW DFT code. That relaxed the cell's atoms again at its volume, to 0.003 eV/Å, and found its force constants by perturbation theory, at 500 eV and Γ. They were interpolated to 4×4×4 wavevectors, with the long-ranged forces of the Born charges. A mode's diffusivity sums its couplings to the others by the heat flux, and we gave that sum's delta function a Gaussian's standard deviation of 1.3 meV, which is four spacings of the lower half of the modes. The modes have Bose–Einstein statistics, and the structure is frozen at every temperature. Anharmonicity, the long free paths of sound waves, any electrons' heat and a film's interfaces are left out.", "known_error": "It usually reads low, and it failed its check on films. For about 55 bulk oxide glasses at room temperature, it gave a median 0.8 of the measured value, and 0.65 to 1.1 for eight in ten. About a quarter of those were measured as diffusivities, which we multiplied by our own heat capacities. For 19 oxide and nitride films the median was 0.8 too, but that range was 0.5 to 1.6, and it predicted the changes between one laboratory's films no better than assuming none. In–Zn and In–Ga–Zn oxides read 0.45 to 0.75, and no oxide of Hf or Zr could be checked. Other temperatures are nearly unchecked, and the cold values can be much lower still, as Si₃N₄'s was at 100 K.", "cautions": ["Some of these results are doubtful; see the notes after them."], "at_300_k_w_per_m_k": 0.677, "along_x_y_and_z_at_300_k_w_per_m_k": [0.662, 0.666, 0.702], "by_temperature_w_per_m_k": {"100 K": 0.382, "150 K": 0.502, "200 K": 0.581, "250 K": 0.636, "300 K": 0.677, "400 K": 0.731, "500 K": 0.766, "600 K": 0.788}, "notes_on_the_results": {"cautions": ["In this cell, some interpolated modes away from Γ are imaginary, and are left out."]}}, "dielectric_response": {"method": "Perturbation theory in r²SCAN+rVV10 by our DFT code, on a shifted 2×2×2 mesh, with the ions' part from the harmonic modes at Γ. One soft mode can dominate that part in a cell.", "known_error": "These weren't themselves checked against measurements. In 356 oxide cells both constants were a median 2% above those of a method in VASP, whose static constant erred by about 25% against measured oxides. That one was 1.6 to 1.8 times too high for five of nine films with much La or Zr, and only 0.4 to 0.6 of the four highest measured constants, those of Nb₂O₅, SrTa₂O₆, LaLuO₃ and a bismuth borate.", "electronic_dielectric_constant": 2.78, "static_dielectric_constant": 8.72, "mean_born_charges_e": {"B": 2.12, "O": -1.87, "Si": 3.22, "Y": 3.59}}, "run_times": ["r²SCAN+rVV10 relaxation, perturbation theory with a field and Allen–Feldman sums in our DFT code (97 atoms): 450 s on 16 vCPUs (AMD EPYC)."]}